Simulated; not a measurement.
{"formula": "Ta2MoSeS5", "space_group": "Cm", "property": "magnetic ground state among collinear orders", "method": {"name": "r²SCAN+rVV10", "program": "dft", "known_error": "On metals with no moment on V to Ni or in an f shell in our tests, it told rightly whether a magnet has a net moment or is an antiferromagnet in 4 of 7, gave moments to 7 of 18 that have no magnetic order, and made weak magnets' moments several times too large. Its competing phases and elements may have used one too. Put on one zero, their energies agreed within 0.13 meV per atom in nine of ten, but about one magnetic run in fifty ended in another state."}, "notes": ["The moments are spins alone, and a site's is that within a sphere whose radius is about 0.4 of its atom's shortest bond.", "The values with spin–orbit coupling rest on a further run, with no atom moved and the spins started along c. All the others leave it out."], "caution": "Some of these results are doubtful; see the notes after them.", "structure": {"cell": {"a": 5.727, "b": 9.894, "c": 6.461, "beta": 107.04}, "sites": [["Ta", "4b", 0, 0.1681, 0], ["Mo", "2a", 0.4945, 0, 0.0013], ["Se", "2a", 0.9175, 0, 0.2773], ["S", "2a", 0.7462, 0, 0.7574], ["S", "4b", 0.2513, 0.1649, 0.7503], ["S", "4b", 0.4159, 0.1648, 0.2508]], "relaxed_in": "r²SCAN+rVV10", "starting_structure": "a calculated one, made by putting other elements into a structure from the Materials Project or the Crystallography Open Database and relaxing it with the learned potential PET-OMat"}, "values": {"magnetic_order": "antiferromagnetic", "kind_of_order_is_decided_in_this_method": true, "net_moment_μB_per_formula_unit": 0.0, "site_moments_μB": {"Mo": [0.37, -0.37]}, "with_spin_orbit": {"sizes_of_spin_moments_μB": {"Mo": 0.13}}, "without_it_on_the_same_k_points": {"sizes_of_spin_moments_μB": {"Mo": 0.37}}, "list_of_orders": [{"order": "spins opposed in 2/3 of the Mo–Mo pairs at 5.72 Å, none at 6.45 Å and all at 7.26 Å", "energy_meV_per_magnetic_atom": -11.0}, {"order": "spins opposed in 2/3 of the Mo–Mo pairs at 5.72 Å, all at 6.45 Å and none at 7.26 Å", "energy_meV_per_magnetic_atom": -7.4}, {"order": "the ground state's order (spins opposed in 2/3 of the Mo–Mo pairs at 5.72 Å, all at 6.45 Å and all at 7.26 Å)", "energy_meV_per_magnetic_atom": -6.8}, {"order": "spins opposed in 2/3 of the Mo–Mo pairs at 5.72 Å, none at 6.45 Å and none at 7.26 Å", "energy_meV_per_magnetic_atom": -5.6}, {"order": "no moments", "energy_meV_per_magnetic_atom": 0}]}, "ground_state": {"method": "r²SCAN+rVV10", "program": "dft", "energy_above_hull_meV_per_atom": 18}, "notes_on_the_results": {"notes": ["By their coarse meshes of k-points, the list's energies can be several meV off.", "The crystal's relaxation moved far from the starting structure.", "Spins are opposed in 2/3 of the Mo–Mo pairs at 5.72 Å and in all at 6.46 Å. Only some starts reach its moments, and DFT often gives such a metal moments that the real one lacks, so this one's may not be real.", "This is the lowest state found from 13 collinear starts. The list's distances and energies, per Mo, are from rougher runs with fewer k-points, on the structure relaxed from parallel spins. With the two compared states relaxed and with the full k-points, this state lies 7.1 meV per Mo below the state without moments. The order that is lowest in the list ends 0.3 meV per Mo above this one.", "Spin–orbit coupling takes the ground state's density of states at the Fermi level from 0.44 to 0.58 per eV per atom."]}}